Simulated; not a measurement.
{"material": "amorphous Zn₄₈Sn₃₂Si₂₀ oxide", "family": "amorphous oxide semiconductors", "design": {"base": "Zn", "second": "Sn", "second_percent": 32, "third": "Si", "third_percent": 20, "fourth": null, "fourth_percent": 0}, "nominal_atomic_percent": {"O": 60.32, "Si": 7.94, "Sn": 12.7, "Zn": 19.05}, "method": "The learned potential PET-MAD-S 1.6 cooled 6 melts of about 101 atoms (starting temperature 3300 to 4000 K) at 72 to 88 K/ps, with its pressure corrected to DFT's, to 45% of their starting temperature, and then to 300 K in a few ps. r²SCAN+rVV10 then relaxed each glass's atoms and volume at 0 K. Springs kept the hot anions from pairing. So fast a quench leaves more disorder than a real glass has, and the composition may really crystallise or unmix. VASP then calculated the cells in r²SCAN+rVV10 at one k-point, without spin. A cell counts as relaxed if no force is over 0.15 eV/Å. A learned potential proposes how the ions follow a strain or a field, and directions in which it slides are pinned. That can leave one cell's modulus a fifth too high. The moduli are Voigt's averages, an upper bound. Neighbours are counted within 1.32 times the cation's usual distance to its three nearest anions, and their means are over the cations. The mean bond length averages each kind of bond's median. The formation energy is from the elements' crystals and molecules, whose runs had their own cutoff and k-meshes, with no correction. The electrons' responses are plain r²SCAN's. ε∞ is from our DFT code, by perturbation theory on a 3×3×3 mesh, with the cells as VASP had relaxed them. The ions' part of κ is VASP's, with Born charges from a finite field at one k-point. The spectrum is VASP's, of independent electrons on a 3×3×3 mesh, with the empty bands raised by HSE06's shift. Tauc's line is fitted where α is 30,000 to 200,000 per cm, and no gap is given where it ends well below the cells' lowest transitions. The index is at 633 nm, from our DFT code's ε∞, with that spectrum's dispersion.", "check_against_measurements": {"summary": "Against measurements on dense films and bulk glasses of oxides and oxynitrides, this method's mean error, and its root-mean-square error in a change, were: density 1% low and 5% (45 cases); Young's modulus 18% low and 21% (29 cases); index 1% high and 3% (34 cases); dielectric constant κ 3% low and 37% (76 cases); Tauc gap 13% low and 23% (31 cases, and 1 with no value). Over amorphous materials of all sorts, they were 1% high and 2% for 50 bond lengths, and 1% high and 13% for 53 coordination numbers. No formation energy or thermal conductivity was compared. Those cases had ε∞ from VASP's finite field at one k-point, so the index and κ with our DFT code's ε∞ haven't been compared with measurements.", "properties": {"density": {"bar": "met", "least_change_taken_as_resolved": "12%"}, "Young's modulus": {"bar": "missed, with an error in a change of 21% (23% among films), against a bar of 11% and 64% for predicting no change", "least_change_taken_as_resolved": "26%"}, "refractive index": {"bar": "missed, with an error in a change of 4.1% among films, against a bar of 3.5% and 19% for predicting no change", "least_change_taken_as_resolved": "7%"}, "dielectric constant κ": {"bar": "missed, with an error in a change of 37% (45% among films), against a bar of 15% and 90% for predicting no change", "least_change_taken_as_resolved": "57%"}, "mean bond length": {"bar": "missed, with an error in a change of 2.7% among films, against a bar of 2% and 22% for predicting no change", "least_change_taken_as_resolved": "4%"}, "mean coordination number": {"bar": "missed, with an error in a change of 13% (15% among films), against a bar of 10% and 69% for predicting no change", "least_change_taken_as_resolved": "17%"}}}, "density_g_per_cm3": {"mean": 5.347, "standard_error": 0.049, "cells": 6}, "youngs_modulus_gpa": {"mean": 104.235, "standard_error": 3.192, "cells": 6}, "refractive_index": {"mean": 1.961, "standard_error": 0.008, "cells": 4}, "static_dielectric_constant": {"mean": 12.306, "standard_error": 0.241, "cells": 4}, "mean_coordination": {"mean": 4.762, "standard_error": 0.03, "cells": 6}, "mean_bond_length_angstrom": {"mean": 1.962, "standard_error": 0.004, "cells": 6}, "formation_energy_ev_per_atom": {"mean": -1.967, "standard_error": 0.003, "cells": 6}, "reuss_lower_bound_on_youngs_modulus_gpa": 95.551, "neighbours": {"O": {"Si": {"number": 0.529, "median_distance_angstrom": 1.634}, "Sn": {"number": 1.203, "median_distance_angstrom": 2.061}, "Zn": {"number": 1.4, "median_distance_angstrom": 2.0}}, "Si": {"O": {"number": 4.021, "median_distance_angstrom": 1.634}}, "Sn": {"O": {"number": 5.701, "median_distance_angstrom": 2.061}}, "Zn": {"O": {"number": 4.443, "median_distance_angstrom": 2.0}}}, "notes_on_the_results": {"remarks": ["HSE06's highest filled and lowest empty levels at Γ, which may be a defect's, lie 2.73, 3.06, 3.09, 2.96 eV apart in the cells. It puts the six levels on each side of the gap 1.23 eV further apart, on average, than r²SCAN does.", "No Tauc gap is given, since the fitted line ends below the cells' lowest transitions.", "The cells' own indices are 1.976, 1.937, 1.960, 1.971, and those cells' mean density is 5.383 g/cm³."]}, "run_times": ["r²SCAN response to a field in our DFT code, 4 runs (98 to 101 atoms): 28 to 33 s each on one H100."]}